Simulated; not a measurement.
{"formula": "SrPaS3", "space_group": "Pnma", "property": "band gap", "method": {"name": "HSE06, without phonons or spin–orbit coupling", "program": "dft", "known_error": "We have no test on such magnets, and in our tests on four magnetic dioxides of actinides HSE06 missed the measured gap by 0.3 eV on average."}, "notes": ["Whether the gap is direct is judged in the zone of the magnetic cell, which is twice as large as the crystal's primitive cell and folds its bands.", "HSE06 with spin–orbit coupling isn't set up here for magnets.", "Spin–orbit coupling, which is left out, splits a partly filled f shell, and may change this gap markedly.", "The remaining notes are on the crystal's structure and ground state.", "Few compounds of Pa have been made, so a missing competing phase is likelier than usual.", "A partly filled 5f shell has several states in r²SCAN, and a calculation can end in one that is up to 0.1 eV per atom above the lowest, with another gap and another ranking of the magnetic orders.", "r²SCAN puts the filled 5f levels of protactinium too high and the empty ones too low, so the real gap may be much wider than r²SCAN's.", "r²SCAN can choose the wrong magnetic order, or give one to a crystal that really has none."], "caution": "The crystal's structure or ground state is in some doubt; see the notes after the results.", "values": {"band_gap_eV": 1.87, "gap_type": "direct", "least_direct_gap_eV": 1.87, "band_gap_with_spin_orbit_eV": null}, "structure": {"cell": {"a": 7.585, "b": 4.163, "c": 15.785}, "sites": [["Sr", "4c", 0.1242, 0.25, 0.2081], ["Pa", "4c", 0.2613, 0.25, 0.9574], ["S", "4c", 0.0141, 0.25, 0.4063], ["S", "4c", 0.1658, 0.25, 0.7915], ["S", "4c", 0.3706, 0.25, 0.5553]], "relaxed_in": "r²SCAN", "starting_structure": "a calculated one from the Alexandria database"}, "ground_state": {"method": "r²SCAN", "program": "dft", "energy_above_hull_meV_per_atom": 16, "band_gap_eV": 0.56, "magnetic_order": "antiferromagnetic", "kind_of_order_is_decided_in_this_method": false}, "notes_on_the_results": {"notes": ["HSE06 was started in more than one way, since it can stay in whichever state of an open shell it begins with.", "The run that is given began from a filling of the orbitals that a search in PBEsol+U had found, with a U on the d or f orbitals in its semilocal first stage alone.", "It ends 0.6 meV per atom below the state that HSE06 reaches from r²SCAN's moments alone, on the same structure.", "Another state of the electrons lies only 0.6 meV per atom above this one in HSE06, and has other magnetic moments and a gap of about 1.7 eV, so the result hangs on a very small difference in energy.", "The remaining notes are on the crystal's structure and ground state.", "The ground state's moments on protactinium are the spins alone, without the orbital moments that spin–orbit coupling brings. The real moments on protactinium, and their order, may be quite different, or they may vanish.", "Against the structure on which the magnetic orders were first compared, the lowest one's relaxation strains the crystal by up to 1.8% and shifts atoms by up to 0.05 Å.", "The magnetic order is undecided, since the states that were compared may fill their orbitals differently."]}, "run_times": {"this_property": ["HSE06 single point with band energies, 2 runs (40 atoms, 9 k-points, bands at 12 k-points, spin-polarised): 61 min to 1.8 h each on 32 vCPUs (Intel Xeon).", "PBEsol+U single point (40 atoms, 3 k-points, spin-polarised): 5.1 min on 16 vCPUs (Intel Xeon).", "PBEsol+U single point (40 atoms, 3 k-points, spin-polarised): 1.7 min on 4 vCPUs (Intel Xeon).", "PBEsol+U search for the lowest filling of the orbitals (40 atoms, 3 k-points, spin-polarised, light settings): 22 min on 4 vCPUs (Intel Xeon).", "Together these used 94 vCPU-hours."]}}